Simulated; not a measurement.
{"formula": "VBrCl3", "space_group": "P2_1/m", "property": "magnetic ground state among collinear orders", "method": {"name": "r²SCAN+U+rVV10 (U = 1 eV on V)", "program": "dft", "known_error": "On oxides and halides with a U in our tests, it told rightly whether a magnet has a net moment or is an antiferromagnet in 158 of 184, missed measured ordered moments by 0.3 μB on average, and gave an order to 10 of 11 that really have none. Its competing phases and elements may have used any of our builds. Put on one zero, their energies agreed within 0.13 meV per atom in nine of ten, but about one magnetic run in fifty ended in another state."}, "notes": ["The moments are spins alone, and a site's is that within a sphere whose radius is about 0.4 of its atom's shortest bond.", "In our tests on five chlorides and bromides, the gap in r²SCAN with a U was up to 1.5 eV too narrow.", "A U can give moments to a compound with one d electron that really has none, as it does the metal SrVO₃, and VO₂, whose ions really pair."], "caution": "Some of these results are doubtful; see the notes after them.", "values": {"magnetic_order": "antiferromagnetic", "kind_of_order_is_decided_in_this_method": true, "net_moment_μB_per_formula_unit": 0.0, "site_moments_μB": {"V": [0.91, -0.91]}, "list_of_orders": [{"order": "the ground state's order (spins opposed in all of the V–V pairs at 5.40 Å, half at 5.82 Å and all at 7.32 Å)", "energy_meV_per_magnetic_atom": -1.0}, {"order": "spins opposed in all of the V–V pairs at 5.40 Å, all at 5.82 Å and all at 7.32 Å", "energy_meV_per_magnetic_atom": -1.0}, {"order": "spins opposed in all of the V–V pairs at 5.40 Å, none at 5.82 Å and all at 7.32 Å", "energy_meV_per_magnetic_atom": -0.9}, {"order": "spins opposed in all of the V–V pairs at 5.40 Å, half at 5.82 Å and none at 7.32 Å", "energy_meV_per_magnetic_atom": -0.8}, {"order": "parallel spins", "energy_meV_per_magnetic_atom": 0}]}, "structure": {"cell": {"a": 5.398, "b": 7.49, "c": 7.316, "beta": 89.63}, "sites": [["V", "2e", 0.2458, 0.25, 0.2431], ["Br", "2e", 0.4895, 0.25, 0.4969], ["Cl", "2e", 0.4872, 0.25, 0.0098], ["Cl", "4f", 0.012, 0.0191, 0.2471]], "relaxed_in": "r²SCAN+U+rVV10 (U = 1 eV on V)", "starting_structure": "a calculated one from the Alexandria database"}, "ground_state": {"method": "r²SCAN+U+rVV10", "program": "dft", "energy_above_hull_meV_per_atom": 103}, "notes_on_the_results": {"notes": ["By their coarse meshes of k-points, the list's energies can be several meV off.", "The crystal's relaxation moved far from the starting structure.", "Spins are opposed in all of the V–V pairs at 5.40 Å and in half at 5.82 Å. The spins form (1 1 −1) layers 1.9 Å apart, two up and two down.", "This is the lowest state found from 18 collinear starts. The list's distances and energies, per V, are from rougher runs with fewer k-points, on the structure relaxed from parallel spins. With the full k-points, and relaxed only where that promised a gain, this state lies 1.0 meV per V below parallel spins. Relaxing this order promised next to no gain, so its structure is the one to which the parallel start relaxed. The list leaves out further states, from −0.8 up.", "The electrons with a U may settle in several states, and this is the lowest that a search found in this cell."]}}